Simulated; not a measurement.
{"fragment": "PF3", "formula": "PF3", "face": "NiAl(110)", "about": "Part of a network of reactions for the thermal atomic layer deposition of NiAl on itself. The slab was cut from the crystal at rev-vdW-DF2's lattice (a = 2.881 Å), and is 6.2 Å thick, with its lowest 50% of atoms held and Al and Ni outermost. In rev-vdW-DF2 it had the lowest surface energy of 8 endings of 5 low-index faces that aren't polar, each in its smallest cell, at chemical potentials midway between those of the film's equilibria with its two neighbouring solids. In rev-vdW-DF2's tests of this slab with Cl, CO and an adatom, a finer k-mesh than the energies' moved an energy of adsorption by up to 0.02 eV (1.2%), a wider cell (where the site was the same) by 0.01 eV (1.1%), and more held layers by 0.04 eV (2.9%), where the percentages are of those energies' mean size.", "method": "Plane-wave PAW DFT. rev-vdW-DF2 made the structures and vibrations, from starts that learned potentials proposed, and r²SCAN+rVV10, optB88-vdW and RPBE are single points on those structures. optB88-vdW is close kin to rev-vdW-DF2, so their agreement shows little, and RPBE has no dispersion, so it binds large fragments too weakly. A star marks what is adsorbed. Each fragment is alone in its cell on a clean face, where a film that grows is crowded and rough. Energies are electronic, with no zero-point energy unless they say so. The slab is Al32Ni32, with its lowest 32 atoms held, in a cell of 0.94 nm² by 22.5 Å, with a dipole correction. Its k-mesh is 2×2 shifted for structures and 3×3 for energies, which are extrapolated from a Gaussian smearing of 0.2 eV. Each energy had a search for lower electronic states. rev-vdW-DF2's also tested for a magnet, and the other methods have spin only where it found one. Free molecules and solids were relaxed in rev-vdW-DF2 too, in cells and meshes of their own, and each method has one cutoff for them and the slab. Atoms count as bonded within 1.22 times the sum of their covalent radii plus 0.1 Å, and hollows of different stacking aren't told apart. Wavenumbers are with the slab held still, so by the reduced mass the stretch of a bond to one of its atoms is too low, by up to about half where that atom is much the lighter.", "search": "The learned potential PET-MAD relaxed 112 starts, which were made by docking it at random sites. It then tried 64 changes to the lowest. Another learned potential relaxed 144 more starts. DFT relaxed 4 of the proposed structures.", "known_errors": ["Against 9 binding energies of H, O and small molecules on Ru, Rh and Ir, derived from measurements, the mean absolute error was 0.33 eV (29% of the mean size) in rev-vdW-DF2, 0.49 (43%) in r²SCAN+rVV10, 0.33 (29%) in optB88-vdW and 0.29 (25%) in RPBE. In rev-vdW-DF2, all of them were too strong. RPBE's error is mostly that of NH₃ and two alkanes, which it binds too weakly or not at all. In rev-vdW-DF2, 7 differences between them of over 0.2 eV (0.61 on average) were 25% off, and 100% had the right sign. So rev-vdW-DF2 missed our pass mark (0.2 eV and 25%, with differences under 50% off and 85% right in sign). Trends between faces are barely tested. No measured case had a halogen, a precursor or a large ligand, or was on Mo or a compound.", "A random 75 early fragments were searched again, about three times as hard and from another seed. In rev-vdW-DF2 that found a state over 0.1 eV lower (3% of a mean formation energy) in 6 of them, by at most 0.8 eV. The larger ones among them had had about 50 to 65 starts on PET-MAD, where later ones have 112."], "first_starts_that_became_something_else_on_PET-MAD": {"PF2* + F*": 36, "PF* + 2 F*": 2}, "adsorption_energy_eV": {"reaction": "PF3(g) → PF3*", "rev-vdW-DF2": -1.03, "r²SCAN+rVV10": -1.39, "optB88-vdW": -1.01, "RPBE": -0.5, "range": "0.89 eV, 91% of their mean size (0.38 eV without RPBE)", "signs": "agree"}, "formation_energy_eV": {"reaction": "3 HF(g) + PH3(g) → PF3* + 3 H2(g)", "rev-vdW-DF2": -2.43, "r²SCAN+rVV10": -2.78, "optB88-vdW": -2.55, "RPBE": -1.51, "range": "1.27 eV, 55% of their mean size (0.35 eV without RPBE)", "signs": "agree"}, "desorption": {"about": "Whole, by detailed balance with an ideal gas, assuming that every collision sticks with no barrier, on 15 sites a nm². It may react sooner. The adsorbate's atoms vibrate harmonically on a rigid slab, with imaginary modes and those under 50 cm⁻¹ raised to that, which understates the entropy of what is loosely bound.", "°C": [200, 300, 400], "rev-vdW-DF2_zero_point_change_on_adsorbing_eV": 0.05, "free_energy_of_adsorption_at_10_Pa_eV": {"rev-vdW-DF2": [0.23, 0.48, 0.72], "r²SCAN+rVV10": [-0.13, 0.12, 0.37], "optB88-vdW": [0.25, 0.5, 0.74], "RPBE": [0.77, 1.01, 1.26]}, "log10_rate_constant_per_s": {"rev-vdW-DF2": [6.4, 8.1, 9.2], "r²SCAN+rVV10": [2.6, 5.0, 6.6], "optB88-vdW": [6.6, 8.3, 9.4], "RPBE": [12.1, 12.8, 13.3], "range": [9.5, 7.8, 6.7], "range_without_RPBE": [4.0, 3.3, 2.8]}}, "in_rev-vdW-DF2": {"bonded": "P to 1 Ni", "bonds_to_the_slab_Å": {"P2–Ni(s)": [2.08]}, "own_bonds_Å": {"F1–P2": 1.58, "P2–F3": 1.59, "P2–F4": 1.59}, "bader_charge_e": -0.13, "bader_charges_e": {"F1": -0.8, "P2": 2.29, "F3": -0.81, "F4": -0.81}, "work_function_eV": {"clean": 4.89, "with_it": 5.04}, "d_band_centre_of_the_bonded_atoms_when_clean_eV": -1.53, "largest_move_of_a_slab_atom_Å": 0.25, "wavenumbers_cm-1": "18 42 48 178 182 184 342 343 483 793 795 808", "structure_Å": "F1 0.00 0.00 2.99; P2 0.74 1.13 2.16; F3 0.13 2.37 2.94; F4 2.12 1.07 2.94; Ni(s) 0.71 1.09 0.07"}, "run_times": ["a search for a fragment's poses with the learned potential PET-MAD (68 atoms): 494 s on 16 vCPUs (AMD EPYC).", "relaxations with a learned potential, and not DFT (68 atoms): 10 s on one shared H100.", "rev-vdW-DF2 relaxation of a slab, 5 runs (64 to 68 atoms): 23 to 78 s each on 16 vCPUs (AMD EPYC).", "rev-vdW-DF2 single point on a slab, with a search for lower electronic states, 3 runs (64 to 68 atoms): 11 to 223 s each on 16 vCPUs (AMD EPYC).", "r²SCAN+rVV10 single point on a slab, with a search for lower electronic states, 2 runs (64 to 68 atoms): 71 to 93 s each on 16 vCPUs (AMD EPYC).", "optB88-vdW single point on a slab, with a search for lower electronic states, 2 runs (64 to 68 atoms): 18 to 37 s each on 16 vCPUs (AMD EPYC).", "RPBE single point on a slab, with a search for lower electronic states, 2 runs (64 to 68 atoms): 17 to 34 s each on 16 vCPUs (AMD EPYC).", "rev-vdW-DF2 force constants of an adsorbate by finite differences in the DFT code (68 atoms): 270 s on 16 vCPUs (AMD EPYC)."]}